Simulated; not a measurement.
{"reaction": "[Sr(C₃H₂O₄)(H₂O)₇] ⇌ [Sr(C₃H₂O₄)(OH)(H₂O)₅]⁻ + H₂O + H⁺", "what": "Loss of a proton from Sr(II) with 1 × malonate, at a net charge of 0", "ligand": {"name": "malonate", "as_a_neutral_molecule": "C₃H₄O₄", "SMILES_without_its_movable_protons,_and_with_its_donors_numbered": "[O-:1]C(=[O:2])CC([O-:3])=[O:4]"}, "about": "An equilibrium in water at 25 °C and infinite dilution, of the sort that decides what wet etches, cleans and polishes dissolve and keep in solution. A complex here has one central atom, and is given in its lowest form found, with whatever number of bound waters that has. Ions and ligands are crossed to fill series, so many of these species would really precipitate, polymerise or react further, or form too slowly to be seen, and none of that is considered.", "series": ["Loss of a proton from M(II) with 1 × malonate, at a net charge of 0", "Loss of a proton from Sr(II) with 1 × L, at a net charge of 0", "Loss of a proton from Sr(II) with n × malonate, at a net charge of +2 − 2n", "Loss of a proton from Sr(II) with 1 × malonate, at a net charge of q"], "method": {"solvent": "There are two models of the water, both inside a continuum. The fuller one gives each solute 12 explicit outer waters, beyond any that are bound to its centre. The other has no outer waters. The continuum has no hydrogen bonds, and hydrates small or highly charged ions too weakly, so without outer waters a reaction that neutralises charge is often too favourable by many powers of ten.", "structures": "The learned potential OrbMol-v2, with a cheap continuum and corrections from DFT, searched the number of bound waters, the donors, the protons' places, the shape and the conformation. The lowest forms were then relaxed in B3LYP-D4 by PySCF, in C-PCM water with SMD's radii, with def2-SVP on H to F, def2-TZVP on heavier atoms (less the main groups' f functions), and diffuse functions on N, chalcogens and halogens. They were ranked by their free energy in ωB97M-V, the main method, less 8 kJ/mol for each bound water, which is our estimate of its gain from outer waters. The lowest was given outer waters, as were any close second and any likely form with one or two more bound waters, which may last only among outer ones. The lowest of those was then taken, by that method and the potential's vibrations, or by DFT's own where those were in doubt. It's used in every method. The model with no outer waters uses the form from which that cluster was begun, which needn't be its own lowest. Except under its clusters, a species is described below as it is with no outer waters.", "outer_waters": "The learned potential searched about 250 arrangements of the outer waters on that form, and B3LYP-D4 relaxed the whole of the likeliest cluster in which the solute keeps its protons and ligands. Its vibrations are from one-sided differences of DFT's forces, less the potential's estimate of their anharmonic error. A solute X has the chemical potential of X(H₂O)₁₂, less that of (H₂O)₁₂ at a twelfth of the liquid's concentration. One minimum so stands for the liquid's many arrangements. Bound waters may come off as it relaxes, which leaves more than 12 outer ones, and those further ones are subtracted at water's own chemical potential. The solute's conformation isn't searched again among the waters, so it may keep an inner hydrogen bond that they would really open. A free ligand, or an ion with only water's ligands, usually has the mean of two or three independent searches. Any CCSD(T) value with outer waters is ωB97M-V's, plus what CCSD(T) changes in the reaction without them, in which each proton is for this counted as H₃O⁺ less H₂O. There is none if a species has another form among the waters.", "free_energies": "All methods share the terms for nuclear motion: a rigid rotor with B3LYP-D4's unscaled harmonic vibrations, from differences of its forces, with Grimme's free-rotor entropy for modes under about 100 cm⁻¹. Small imaginary wavenumbers, which waters' nearly free turns often give, count as real. The terms include the spin's multiplicity and the symmetry number, which for a complex and its clusters is that of its donors on the nearest ideal polyhedron, halved if it's chiral and its ligand isn't. A linear complex has the whole molecule's, if that is larger. Other forms, conformers and orbital degeneracy aren't counted. Solutes are at 1 mol/L, and water is the pure liquid.", "energies": "Final energies are single points by PySCF, in the def2-TZVPD basis with density fitting, in SMD's continuum of water at 25 °C, with SMD18's radii for Br and I and at least 2 Å for each metal. Elements past Kr have def2's scalar-relativistic core potentials, and there is no other relativity, no spin–orbit coupling and no counterpoise correction. The second continuum is C-PCM, with 1.2 times the van der Waals radii (1.32 Å for H, and at least 2.4 Å for metals) and no surface tensions. The values in a vacuum are on the same structures. There most ions with two or more negative charges don't bind their last electrons, which only the basis holds in.", "water": "With outer waters, a water molecule's chemical potential is the step from (H₂O)₁₂ to (H₂O)₁₃, by the means of about 16 searches of each. Without them, it's that of one molecule in the continuum, at 55.34 mol/L.", "protons": "With outer waters, the proton's chemical potential is calculated, as the step from (H₂O)₁₂ to H⁺(H₂O)₁₂. Without them it isn't calculated: its hydration free energy is −1112.5 kJ/mol, which Tissandier and colleagues derived from measurements (as given by Kelly, Cramer and Truhlar, J. Phys. Chem. B 111, 408).", "properties": "Charges, spins and Wiberg's bond orders are of ωB97M-V's orbitals in SMD, in intrinsic atomic orbitals that are built on the free atoms' Hartree–Fock orbitals. The frontier levels are that calculation's too, where the lowest empty one is often a diffuse state, and the dipole is about the centre of mass.", "tests": "Of 464 species that were searched again with twice the starts, 13 came out over 14 kJ/mol lower with outer waters, which is 2.5 powers of ten in a constant, and 13 as much higher. The largest fall was 25 kJ/mol. Of 925 searches of outer waters on ions that had several, 1 ended over 25 kJ/mol above their middle one, or the lower of two. Such a stray is left out, but wouldn't be noticed in a complex with a ligand, which nearly always has only one. In 189 reactions with no outer waters, ωB97M-V/def2-QZVPPD was 2.9 kJ/mol from the main method on average (4.2% of their free energies' mean size). In 189 reactions with no outer waters, ωB97M-V by Psi4 was 0.9 kJ/mol from the main method on average (1.3% of their free energies' mean size).", "runs": "The runs below include those on rival forms, whose warnings needn't apply to the forms that are used."}, "results": [{"model": "with 12 outer waters", "equation": "[Sr(C₃H₂O₄)(H₂O)₇] ⇌ [Sr(C₃H₂O₄)(OH)(H₂O)₅]⁻ + H₂O + H⁺", "known_error": "Against 183 pKa values of complexes and oxoacids that were measured, or follow from measured constants, ωB97M-V's values with 12 outer waters were 1.6 powers of ten off on average (26% of their mean size), with a mean error of −0.3. The other methods' average misses were: PBE0-D3(BJ) 2.2, r²SCAN-D4 2.6, CCSD(T) 2.1 (on 81). Between like-charged cases that differ only in the ion or the ligand, the 1548 changes were off by 55% of their measured mean size, and 90% of the 1221 of a power of ten or more had the right sign. Within one oxidation state, the 563 changes were off by 80% of their measured mean size, and 85% of the 362 of a power of ten or more had the right sign. The check of ωB97M-V, whose marks were 2 powers of ten, 50% and 85%, was missed. For the 50 with this case's charges, the mean error was −1.0, with a standard deviation of 2.2. For the 4 with this ion, the mean error was +0.3. Too few have this ligand to give an error for those.", "scatter": "Independent searches of one solute's outer waters scatter by about 6 kJ/mol, which here is a standard deviation of about 1.4 in the value.", "pKa": {"ωB97M-V": 13.7, "PBE0-D3(BJ)": 13.0, "r²SCAN-D4": 11.6}, "agreement": "The 3 methods agree in sign, and span 2.1, or 15% of ωB97M-V's value. They share the structures and the model of the water, whose errors aren't in that spread."}, {"model": "with no outer waters", "equation": "[Sr(C₃H₂O₄)(H₂O)₇] ⇌ [Sr(C₃H₂O₄)(OH)(H₂O)₅]⁻ + H₂O + H⁺", "known_error": "Against 184 pKa values of complexes and oxoacids that were measured, or follow from measured constants, ωB97M-V's values with no outer waters were 3.7 powers of ten off on average (61% of their mean size), with a mean error of −1.6. The other methods' average misses were: PBE0-D3(BJ) 3.7, r²SCAN-D4 3.6, LC-ωPBE-D3(BJ) 3.8, CCSD(T) 4.3 (on 98). Between like-charged cases that differ only in the ion or the ligand, the 1583 changes were off by 91% of their measured mean size, and 87% of the 1256 of a power of ten or more had the right sign. Within one oxidation state, the 564 changes were off by 118% of their measured mean size, and 85% of the 363 of a power of ten or more had the right sign. The check of ωB97M-V, whose marks were 2 powers of ten, 50% and 85%, was missed. For the 51 with this case's charges, the mean error was −1.4, with a standard deviation of 3.9. For the 4 with this ion, the mean error was −0.3. Too few have this ligand to give an error for those.", "pKa": {"ωB97M-V": 18.2, "PBE0-D3(BJ)": 19.6, "r²SCAN-D4": 18.2, "LC-ωPBE-D3(BJ)": 20.2}, "agreement": "The 4 methods agree in sign, and span 2.0, or 11% of ωB97M-V's value. They share the structures and the model of the water, whose errors aren't in that spread.", "in_another_continuum": {"ωB97M-V in C-PCM": 17.4}}], "free_energy's_parts_kJ_per_mol": {"ωB97M-V energy in a vacuum": 1325.4, "ωB97M-V SMD solvation": -49.9, "the protons' cited hydration": -1112.5, "B3LYP-D4 nuclear motion, with spin and symmetry": -59.1, "total with no outer waters": 103.8, "ωB97M-V change to the model with outer waters": -25.6, "total with 12 outer waters": 78.2}, "species": [{"species": "[Sr(C₃H₂O₄)(H₂O)₇]", "spin": "singlet", "coordination_number": 8, "shape": "square antiprismatic", "bonds_to_the_centre": [{"donor": "carboxyl O of C₃H₂O₄", "B3LYP-D4_lengths_Å": [2.547], "ωB97M-V_bond_orders": [0.06]}, {"donor": "H₂O", "B3LYP-D4_lengths_Å": [2.625, 2.628, 2.633, 2.633, 2.642, 2.643, 2.663], "ωB97M-V_bond_orders": [0.05, 0.05, 0.05, 0.05, 0.05, 0.05, 0.05]}], "ωB97M-V_charges_e": {"Sr": 1.78, "C₃H₂O₄": -1.72, "H₂O, on average": -0.01}, "most_positive_proton": {"on": "O", "ωB97M-V_charge_e": 0.423, "B3LYP-D4_bond_length_Å": 0.97}, "ωB97M-V_levels_eV": {"highest filled": -9.622, "lowest empty": 0.386}, "ωB97M-V_dipole_D": 32.17, "ωB97M-V_SMD_solvation_energy_kJ_per_mol": -344.7, "B3LYP-D4_zero_point_energy_kJ_per_mol": 575.8, "symmetry_number": 1, "searched": {"relaxations by the learned potential": 660, "constitutions ranked by DFT": 79, "forms that DFT began to relax": 15}, "other_forms": [{"form": "[Sr(C₃H₂O₄)(H₂O)₆]", "spin": "singlet", "shape": "square antiprismatic", "donors": {"carboxyl O of C₃H₂O₄": 2, "H₂O": 6}, "free_energy_above_it_with_no_outer_waters_kJ_per_mol": {"ωB97M-V": -4.5, "PBE0-D3(BJ)": 2.2, "r²SCAN-D4": 1.9, "LC-ωPBE-D3(BJ)": -3.9}}, {"form": "[Sr(C₃H₂O₄)(H₂O)₆]", "spin": "singlet", "shape": "capped trigonal prismatic", "donors": {"carboxyl O of C₃H₂O₄": 1, "H₂O": 6}, "free_energy_above_it_with_no_outer_waters_kJ_per_mol": {"ωB97M-V": 4.6, "PBE0-D3(BJ)": 2.2, "r²SCAN-D4": 6.2, "LC-ωPBE-D3(BJ)": 0.2}}], "B3LYP-D4_harmonic_wavenumbers_cm⁻¹": "4i 18 30 50 52 59 63 69 74 77 80 89 90 92 97 104 116 122 144 155 161 163 176 178 182 191 192 207 211 216 220 225 227 231 235 260 294 305 345 347 360 366 408 462 464 481 512 577 652 690 700 825 855 879 938 971 976 1159 1273 1357 1412 1460 1558 1570 1576 1578 1578 1580 1593 1601 1616 3066 3142 3189 3348 3414 3768 3768 3770 3770 3820 3821 3823 3845 3846 3848 3849", "B3LYP-D4_atoms_Å": "Sr 0.000 0.000 0.000; O -0.720 -1.101 -2.181; C -1.452 -0.584 -3.075; O -1.214 0.533 -3.618; C -2.717 -1.328 -3.490; C -3.944 -0.917 -2.654; O -5.048 -0.830 -3.236; O -3.776 -0.714 -1.406; H -2.934 -1.156 -4.551; H -2.573 -2.408 -3.327; O 2.539 0.574 0.395; O 1.279 -2.293 -0.115; O -2.010 -1.689 0.447; O -2.237 1.331 -0.456; O 0.288 -0.641 2.529; O 0.697 1.559 -2.016; O 0.047 2.288 1.302; H -2.502 -1.667 1.280; H 3.110 0.725 -0.375; H -2.892 0.688 -0.820; H 0.608 2.520 -1.935; H 0.056 -0.018 3.236; H 0.731 2.489 1.960; H 1.943 -2.559 0.539; H -2.690 1.773 0.278; H -0.757 2.712 1.638; H 0.020 -1.510 2.865; H 0.787 -3.104 -0.316; H -2.670 -1.450 -0.251; H 3.080 0.049 1.005; H 0.026 1.280 -2.700", "forms_compared_with_outer_waters": {"about": "Each is from its own search, and as DFT left it. Their free energies are by ωB97M-V and B3LYP-D4's vibrations, since the learned potential's were in doubt here.", "forms": [{"form": "[Sr(C₃H₂O₄)(H₂O)₇]", "spin": "singlet", "shape": "dodecahedral", "donors": {"carboxyl O of C₃H₂O₄": 1, "H₂O": 7}, "free_energy_kJ_per_mol": 0}, {"form": "[Sr(C₃H₂O₄)(H₂O)₆]", "spin": "singlet", "shape": "square antiprismatic", "donors": {"carboxyl O of C₃H₂O₄": 2, "H₂O": 6}, "free_energy_kJ_per_mol": 12}]}, "its_clusters_with_outer_waters": [{"hydrogen_bonds_given_to_the_outer_waters": 10, "hydrogen_bonds_taken_from_them": 8, "ωB97M-V_charge_on_them_e": 0.05, "B3LYP-D4_bonds_to_the_centre_Å": {"carboxyl O of C₃H₂O₄": [2.541], "H₂O": [2.592, 2.642, 2.655, 2.68, 2.688, 2.711, 2.715]}, "ωB97M-V_chemical_potential_less_that_with_no_outer_waters_kJ_per_mol": -6.4}], "the_first_cluster's_B3LYP-D4_atoms_Å": "Sr 0.000 0.000 0.000; O -0.852 -0.868 -2.230; C -1.437 -0.192 -3.125; O -0.902 0.758 -3.759; C -2.886 -0.555 -3.470; C -3.592 -1.272 -2.329; O -3.878 -2.494 -2.452; O -3.843 -0.595 -1.281; H -3.432 0.366 -3.720; H -2.865 -1.193 -4.367; O 2.541 0.524 0.786; O 1.369 -2.258 -0.099; O -1.905 -1.826 0.465; O -2.224 1.318 -0.185; O -0.039 -0.504 2.640; O 0.931 1.571 -1.928; O 0.515 2.361 1.237; H -2.139 -1.967 1.412; H 3.084 0.546 -0.039; H -2.870 0.728 -0.643; H 0.778 2.521 -1.718; H -0.206 0.336 3.123; H 1.433 2.065 1.385; H 1.812 -2.349 0.773; H -2.638 1.532 0.681; H 0.089 2.390 2.126; H -0.780 -1.091 2.911; H 0.763 -3.030 -0.198; H -2.715 -1.512 0.019; H 2.866 -0.219 1.327; H 0.348 1.351 -2.700; O -4.546 -0.539 2.950; H -5.256 -0.516 3.610; H -4.951 -0.920 2.116; O 3.554 0.674 -1.765; H 3.463 -0.278 -2.003; H 2.668 1.055 -1.966; O -0.855 1.987 3.560; H -0.852 2.464 4.403; H -1.792 1.974 3.239; O 3.062 -2.014 -2.247; H 2.484 -2.173 -1.462; H 3.818 -2.609 -2.130; O 0.381 4.077 -0.883; H 1.100 4.725 -0.856; H 0.424 3.603 -0.018; O -2.299 -2.015 3.167; H -2.434 -2.874 3.591; H -3.157 -1.523 3.237; O -4.548 -3.975 -0.253; H -5.169 -4.652 -0.560; H -4.317 -3.452 -1.065; O 2.391 -1.792 2.444; H 1.545 -1.378 2.738; H 2.707 -2.329 3.184; O -0.684 -4.026 -0.529; H -1.250 -3.300 -0.161; H -0.838 -4.793 0.042; O -1.821 -4.268 -3.114; H -2.561 -3.632 -3.005; H -1.378 -4.246 -2.239; O -5.513 -1.518 0.668; H -4.964 -1.117 -0.053; H -5.322 -2.475 0.549; O -3.279 1.792 2.357; H -3.796 0.981 2.603; H -3.901 2.532 2.430"}, {"species": "[Sr(C₃H₂O₄)(OH)(H₂O)₅]⁻", "spin": "singlet", "coordination_number": 8, "shape": "irregular, and nearest to dodecahedral", "bonds_to_the_centre": [{"donor": "carboxyl O of C₃H₂O₄", "B3LYP-D4_lengths_Å": [2.593, 2.601], "ωB97M-V_bond_orders": [0.06, 0.06]}, {"donor": "H₂O", "B3LYP-D4_lengths_Å": [2.551, 2.641, 2.646, 2.652, 2.66], "ωB97M-V_bond_orders": [0.06, 0.05, 0.05, 0.05, 0.04]}, {"donor": "OH", "B3LYP-D4_lengths_Å": [3.056], "ωB97M-V_bond_orders": ["under 0.03"]}], "ωB97M-V_charges_e": {"Sr": 1.79, "C₃H₂O₄": -1.83, "H₂O, on average": -0.07, "OH": -0.6}, "most_positive_proton": {"on": "O", "ωB97M-V_charge_e": 0.414, "B3LYP-D4_bond_length_Å": 0.968}, "ωB97M-V_levels_eV": {"highest filled": -9.603, "lowest empty": 0.482}, "ωB97M-V_dipole_D": 22.54, "ωB97M-V_SMD_solvation_energy_kJ_per_mol": -363.8, "B3LYP-D4_zero_point_energy_kJ_per_mol": 489.8, "symmetry_number": 0.5, "searched": {"relaxations by the learned potential": 220, "constitutions ranked by DFT": 32, "forms that DFT began to relax": 9}, "other_forms": [{"form": "[Sr(C₃H₂O₄)(OH)(H₂O)₄]⁻", "spin": "singlet", "shape": "capped trigonal prismatic", "donors": {"carboxyl O of C₃H₂O₄": 2, "H₂O": 4, "OH": 1}, "free_energy_above_it_with_no_outer_waters_kJ_per_mol": {"ωB97M-V": -9.7, "PBE0-D3(BJ)": -8.9, "r²SCAN-D4": -2.8, "LC-ωPBE-D3(BJ)": -12.8}}], "B3LYP-D4_harmonic_wavenumbers_cm⁻¹": "5i 24 31 43 60 70 88 92 102 107 117 140 143 154 167 177 181 187 190 211 212 224 227 276 307 338 342 352 363 369 374 415 442 475 509 524 556 563 592 608 710 802 819 826 886 920 925 962 980 998 1172 1266 1362 1411 1479 1536 1565 1572 1596 1600 1618 1625 3070 3106 3116 3130 3133 3186 3232 3818 3818 3819 3819 3824 3830", "B3LYP-D4_atoms_Å": "Sr 0.000 0.000 0.000; O -2.412 -0.972 -0.005; C -2.159 -1.725 -0.995; O -1.159 -1.521 -1.751; C -3.030 -2.940 -1.235; C -2.574 -4.186 -0.445; O -1.507 -4.132 0.236; O -3.306 -5.202 -0.539; H -3.021 -3.208 -2.302; H -4.069 -2.726 -0.945; O 0.889 1.701 -1.815; O 0.686 0.817 2.428; O 0.404 -2.375 0.842; O 1.600 2.530 0.616; O -1.048 2.387 0.453; O 2.655 0.162 0.030; H 1.247 2.254 -1.063; H 0.250 2.265 -2.276; H 1.160 1.575 1.977; H 1.368 0.330 2.914; H -0.321 -3.026 0.623; H 0.709 -2.601 1.732; H 2.106 3.331 0.808; H -1.529 2.559 1.276; H -0.117 2.720 0.604; H 2.540 1.116 0.309; H 3.133 -0.269 0.754", "forms_compared_with_outer_waters": {"about": "Each is from its own search, and as DFT left it. Their free energies are by ωB97M-V and the learned potential's vibrations, and are unsure by about 10 kJ/mol. ", "forms": [{"form": "[Sr(C₃H₂O₄)(OH)(H₂O)₅]⁻", "spin": "singlet", "shape": "square antiprismatic", "donors": {"carboxyl O of C₃H₂O₄": 2, "H₂O": 5, "OH": 1}, "free_energy_kJ_per_mol": 0}, {"form": "[Sr(C₃H₂O₄)(OH)(H₂O)₄]⁻", "spin": "singlet", "shape": "capped trigonal prismatic", "donors": {"carboxyl O of C₃H₂O₄": 2, "H₂O": 4, "OH": 1}, "free_energy_kJ_per_mol": 23}]}, "its_clusters_with_outer_waters": [{"hydrogen_bonds_given_to_the_outer_waters": 8, "hydrogen_bonds_taken_from_them": 9, "ωB97M-V_charge_on_them_e": -0.32, "B3LYP-D4_bonds_to_the_centre_Å": {"carboxyl O of C₃H₂O₄": [2.675, 2.727], "OH": [2.539], "H₂O": [2.594, 2.625, 2.668, 2.713, 2.739]}, "ωB97M-V_chemical_potential_less_that_with_no_outer_waters_kJ_per_mol": -48.1}], "the_first_cluster's_B3LYP-D4_atoms_Å": "Sr 0.000 0.000 0.000; O -2.179 -1.347 -0.936; C -1.511 -2.409 -1.074; O -0.246 -2.388 -1.180; C -2.201 -3.761 -1.038; C -1.825 -4.537 0.231; O -1.610 -3.884 1.292; O -1.768 -5.796 0.159; H -1.918 -4.351 -1.920; H -3.294 -3.632 -1.040; O 0.007 0.575 -2.605; O 0.032 1.493 2.296; O -1.253 -1.247 1.940; O 2.003 1.549 -0.185; O -1.599 2.183 -0.200; O 1.909 -1.542 0.838; H 0.737 1.145 -2.889; H -0.809 1.077 -2.835; H 0.315 2.379 1.993; H 0.711 1.205 2.951; H -1.465 -2.174 1.680; H -0.708 -1.342 2.754; H 2.435 1.620 -1.047; H -2.167 2.176 0.606; H -0.929 2.886 -0.028; H 2.628 -1.044 1.276; H 1.665 -2.300 1.415; O 0.640 3.598 0.524; H 1.282 2.873 0.177; H 1.060 4.456 0.370; O -4.200 -0.249 -2.458; H -3.694 0.565 -2.659; H -3.573 -0.759 -1.899; O 2.473 -5.422 0.579; H 3.407 -5.164 0.580; H 2.112 -5.076 -0.276; O 2.076 0.525 3.854; H 2.459 1.016 4.595; H 2.732 0.579 3.107; O 1.312 -4.480 -1.706; H 0.708 -3.707 -1.510; H 1.912 -4.174 -2.403; O 3.534 0.569 1.617; H 2.990 1.022 0.862; H 4.461 0.820 1.499; O -2.413 1.923 -2.761; H -2.547 2.763 -3.225; H -2.230 2.157 -1.816; O -0.412 -6.944 2.256; H -0.923 -6.520 1.522; H 0.132 -6.223 2.608; O -0.348 -6.730 -2.043; H 0.291 -5.986 -2.045; H -0.948 -6.488 -1.303; O 1.027 -3.799 2.257; H 0.108 -3.894 1.921; H 1.567 -4.427 1.719; O -2.700 1.889 2.335; H -2.924 2.707 2.804; H -1.751 1.725 2.543; O 0.467 -1.728 4.104; H 1.115 -0.992 4.042; H 0.853 -2.464 3.588"}], "run_times": ["a search by a learned potential (OrbMol-v2, with a cheap continuum), with single points by B3LYP-D4 in C-PCM water in PySCF (31 atoms): 480 s on 16 vCPUs (Intel Xeon).", "relaxation of the likeliest forms by B3LYP-D4 in C-PCM water, in PySCF, 4 runs (28 to 31 atoms): 301 to 2,748 s each on 16 vCPUs (AMD EPYC, Intel Xeon).", "a search by a learned potential (OrbMol-v2, with a cheap continuum), with single points and forces by B3LYP-D4 in C-PCM water in PySCF, 3 runs (30 to 34 atoms): 1,095 to 1,162 s each on 16 vCPUs (AMD EPYC).", "a search by a learned potential (OrbMol-v2, with a cheap continuum), with single points by B3LYP-D4 in C-PCM water in PySCF (3 atoms): 18 s on 8 vCPUs (AMD EPYC).", "relaxation of the likeliest forms by B3LYP-D4 in C-PCM water, in PySCF (3 atoms): 17 s on 4 vCPUs (AMD EPYC).", "vibrations by B3LYP-D4 in C-PCM water, in PySCF (3 atoms): 5 s on 4 vCPUs (AMD EPYC).", "def2-TZVPD single points in PySCF, in four functionals in SMD water, and in ωB97M-V also in C-PCM and a vacuum, 5 runs (3 to 25 atoms): 11 to 1,307 s each on 4 vCPUs (AMD EPYC).", "def2-TZVPD single points in PySCF, in four functionals in SMD water, and in ωB97M-V also in C-PCM and a vacuum, 6 runs (27 to 31 atoms): 686 to 1,053 s each on 8 vCPUs (AMD EPYC, Intel Xeon).", "vibrations by B3LYP-D4 in C-PCM water, in PySCF, 5 runs (24 to 31 atoms): 728 to 1,483 s each on 16 vCPUs (AMD EPYC, Intel Xeon).", "a search of outer waters by a learned potential (OrbMol-v2, with a cheap continuum), 4 runs (60 to 67 atoms): 985 to 1,642 s each on 32 vCPUs (AMD EPYC, Intel Xeon).", "relaxation with outer waters by B3LYP-D4 in C-PCM water, in PySCF, 4 runs (60 to 67 atoms): 1,397 to 3,115 s each on 32 vCPUs (AMD EPYC, Intel Xeon).", "def2-TZVPD single points in PySCF, in three functionals in SMD water, 4 runs (60 to 67 atoms): 1,046 to 1,485 s each on 32 vCPUs (AMD EPYC, Intel Xeon).", "vibrations with outer waters by B3LYP-D4 in C-PCM water, in PySCF, 12 runs (63 to 67 atoms): 2,621 to 6,890 s each on 32 vCPUs (AMD EPYC, Intel Xeon)."]}